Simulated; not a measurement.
{"formula": "Rb3LiMn2Cl8", "space_group": "P-3m1", "property": "magnetic ground state among collinear orders", "method": {"name": "r²SCAN+U+rVV10 (U = 1.7 eV on Mn)", "program": "dft", "known_error": "On oxides and halides with a U in our tests, it told rightly whether a magnet has a net moment or is an antiferromagnet in 158 of 184, missed measured ordered moments by 0.3 μB on average, and gave an order to 10 of 11 that really have none. Its competing phases and elements may have used any of our builds. Put on one zero, their energies agreed within 0.13 meV per atom in nine of ten, but about one magnetic run in fifty ended in another state."}, "notes": ["The moments are spins alone, and a site's is that within a sphere whose radius is about 0.4 of its atom's shortest bond.", "A label such as Cl1 counts that element's sites, in the structure's order.", "In our tests on five chlorides and bromides, the gap in r²SCAN with a U was up to 1.5 eV too narrow."], "caution": "Some of these results are doubtful; see the notes after them.", "structure": {"cell": {"a": 7.065, "c": 9.139}, "sites": [["Rb", "1a", 0, 0, 0], ["Rb", "2d", "1/3", "2/3", 0.3841], ["Li", "1b", 0, 0, 0.5], ["Mn", "2d", "1/3", "2/3", 0.7936], ["Cl", "2d", "1/3", "2/3", 0.0454], ["Cl", "6i", 0.1609, 0.8391, 0.6766]], "relaxed_in": "r²SCAN+U+rVV10 (U = 1.7 eV on Mn)", "starting_structure": "a calculated one from the Alexandria database"}, "values": {"magnetic_order": "antiferromagnetic", "kind_of_order_is_decided_in_this_method": true, "net_moment_μB_per_formula_unit": 0.0, "site_moments_μB": {"Mn": [4.27, -4.27], "Cl1": [0.03, -0.03], "Cl2": [0.04, -0.04]}, "list_of_orders": [{"order": "the ground state's order (spins opposed in 2/3 of the Mn–Mn pairs at 5.56 Å and 2/3 at 6.74 Å)", "energy_meV_per_magnetic_atom": -1.7}, {"order": "spins opposed in 1/3 of the Mn–Mn pairs at 5.56 Å and 2/3 at 6.74 Å", "energy_meV_per_magnetic_atom": -1.6}, {"order": "spins opposed in all of the Mn–Mn pairs at 5.56 Å and all at 6.74 Å", "energy_meV_per_magnetic_atom": -1.5}, {"order": "spins opposed in 2/3 of the Mn–Mn pairs at 5.56 Å and 1/3 at 6.74 Å", "energy_meV_per_magnetic_atom": -1.4}, {"order": "parallel spins", "energy_meV_per_magnetic_atom": 0}]}, "ground_state": {"method": "r²SCAN+U+rVV10", "program": "dft", "energy_above_hull_meV_per_atom": 61}, "notes_on_the_results": {"notes": ["By their coarse meshes of k-points, the list's energies can be several meV off.", "Spins are opposed in 2/3 of the Mn–Mn pairs at 5.56 Å and in 2/3 at 6.74 Å. The spins form alternating (102) layers, 3.7 Å apart.", "This is the lowest state found from eight collinear starts. The list's distances and energies, per Mn, are from rougher runs with fewer k-points, on the structure relaxed from parallel spins. With the full k-points, and relaxed only where that promised a gain, this state lies 1.7 meV per Mn below parallel spins. Relaxing this order promised next to no gain, so its structure is the one to which the parallel start relaxed. The list leaves out further states, from −1.2 up."]}}